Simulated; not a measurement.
{"formula": "Nb2Mn3Si", "space_group": "P6_3/mmc", "property": "relaxed structure and formation energy", "method": {"name": "r²SCAN", "program": "dft", "known_error": "On magnetic metals in our tests, it missed measured formation enthalpies by 0.08 eV per atom and volumes by 2% on average. Its competing phases and elements may have used one too. Put on one zero, their energies agreed within 0.13 meV per atom in nine of ten, but about one magnetic run in fifty ended in another state."}, "notes": ["A learned potential took the relaxation's first steps, and DFT finished it. No distortion of lower symmetry was looked for, except any that an order of spins or orbitals brings, so the crystal may be unstable against one.", "The hull is built from a list of measured and predicted phases of these elements, in the same method. Most of those were relaxed by a learned potential and then loosely by DFT, which in a few left the potential's cell as it was.", "In our tests the cohesive energies of 22 transition metals missed by 0.4 eV per atom on average, and a compound carries its elements' errors in proportion.", "The states at the Fermi level are averaged over about 0.1 eV.", "The formation energy is relative to bcc Nb, antiferromagnetic δ-Mn (lower in r²SCAN than its usual form) and diamond Si.", "Our list of phases has no other structure of this formula, so none was compared.", "r²SCAN can give a metal moments that are too large, or that the real one lacks, and can choose the wrong order."], "caution": "Some of these results are doubtful; see the notes after them.", "structure": {"cell": {"a": 4.908, "c": 7.86}, "sites": [["Nb", "4f", "1/3", "2/3", 0.0638], ["Mn", "6h", 0.8298, 0.6596, 0.25], ["Si", "2a", 0, 0, 0]], "relaxed_in": "r²SCAN", "before_relaxation": {"source": "a calculated one, made by putting other elements into a structure from the Materials Project or the Crystallography Open Database and relaxing it with the learned potential PET-OMat", "space_group": "P6_3/mmc", "cell": {"a": 4.826, "c": 7.972}, "sites": [["Nb", "4f", "1/3", "2/3", 0.0643], ["Mn", "6h", 0.828, 0.656, 0.25], ["Si", "2a", 0, 0, 0]]}}, "values": {"formation_energy_eV_per_atom": -0.313, "energy_above_hull_meV_per_atom": 21, "cohesive_energy_eV_per_atom": 4.85, "band_gap_eV": 0.0, "states_at_fermi_level_per_eV_per_atom": 0.83, "unenhanced_sommerfeld_coefficient_mJ_per_K2_per_mol_of_atoms": 1.96, "density_g_per_cm3": 7.67, "volume_Å3_per_atom": 13.67, "magnetic_order": "antiferromagnetic", "kind_of_order_is_decided_in_this_method": false, "net_moment_μB_per_formula_unit": 0.0, "dimensions_of_bonding": 3, "is_polar": false, "nearest_neighbours_Å": {"Mn–Mn": 2.4, "Mn–Si": 2.44, "Nb–Mn": 2.83}, "neighbours": {"Nb": "9 Mn (3 at 2.83 and 6 at 2.86 Å), 3 Si at 2.88 Å and 4 Nb (1 at 2.93 and 3 at 3.01 Å)", "Mn": "4 Mn (2 at 2.40 and 2 at 2.51 Å), 2 Si at 2.44 Å and 6 Nb (2 at 2.83 and 4 at 2.86 Å) [icosahedron]", "Si": "6 Mn at 2.44 Å and 6 Nb at 2.88 Å [icosahedron]"}, "shortest_distances_of_other_pairs_Å": {"Si–Si": 3.93}, "lowest_mixture_of_other_formulas": [{"formula": "Nb5Si3", "space_group": "I4/mcm", "share_of_atoms": 0.444, "formation_energy_eV_per_atom": -0.738, "structure_is_from": "the Materials Project"}, {"formula": "Mn", "share_of_atoms": 0.389}, {"formula": "NbMn2", "space_group": "Ama2", "share_of_atoms": 0.167, "formation_energy_eV_per_atom": -0.037}], "energy_above_that_mixture_meV_per_atom": 21}, "notes_on_the_results": {"notes": ["The relaxed crystal is itself among the listed phases, one built by analogy with a form of Nb₂Co₃Si.", "The magnetic order is undecided, since the lowest states are too close to rank with confidence."]}, "run_times": {"relaxation_and_ground_state": ["r²SCAN single point, 3 runs (12 atoms, spin-polarised): from 17 s (75 k-points) to 34 s (320 k-points, light settings) on 4 vCPUs (AMD EPYC), summing to 83 s.", "r²SCAN relaxation, 9 runs (spin-polarised): from 15 s (12 atoms, 320 k-points, 7 steps) to 74 s (24 atoms, 108 k-points, 8 steps) on 16 vCPUs, summing to 5.7 min.", "r²SCAN single point, 5 runs (12 atoms, light settings): from 9 s (320 k-points) to 25 s (320 k-points, spin-polarised) on 4 vCPUs (AMD EPYC), summing to 85 s.", "r²SCAN single point, 19 runs (spin-polarised): from 12 s (12 atoms, 700 k-points) to 51 s (12 atoms, 480 k-points) on 16 vCPUs, summing to 6.1 min.", "r²SCAN single point with band energies (12 atoms, 700 k-points, bands at 138 k-points, spin-polarised): 45 s on 16 vCPUs (AMD EPYC).", "Together these used 3.5 vCPU-hours."]}}